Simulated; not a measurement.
{"formula": "Ca3IrCu2", "space_group": "Pnma", "property": "relaxed structure and formation energy", "method": {"name": "r²SCAN", "program": "our DFT code", "known_error": "On alloys and other crystals with few anions or none in our tests, it missed measured formation enthalpies by 0.05 eV per atom and volumes by 1.5% on average. Its competing phases and elements may have used any of our builds. Put on one zero, their energies agreed within 0.13 meV per atom in nine of ten, but about one magnetic run in fifty ended in another state."}, "notes": ["A learned potential took the relaxation's first steps, and DFT finished it. No distortion of lower symmetry was looked for, except any that an order of spins or orbitals brings, so the crystal may be unstable against one.", "The values with spin–orbit coupling rest on a further run, with no atom moved. All the others leave it out. In our tests on six compounds, our DFT code and VASP differed by 0.01 eV per atom on average in the coupling's effect on the formation energy.", "The hull is built from a list of measured and predicted phases of these elements, in the same method. Most of those were relaxed by a learned potential and then loosely by DFT, which in a few left the potential's cell as it was.", "In our tests the cohesive energies of 22 transition metals missed by 0.4 eV per atom on average, and a compound carries its elements' errors in proportion.", "The states at the Fermi level are averaged over about 0.1 eV.", "A label such as Ca1 counts that element's sites, in the structure's order.", "The formation energy is relative to fcc Ca, fcc Ir and fcc Cu.", "Our list of phases has no other structure of this formula, so none was compared."], "values": {"formation_energy_eV_per_atom": -0.21, "energy_above_hull_meV_per_atom": 52, "cohesive_energy_eV_per_atom": 3.74, "band_gap_eV": 0.0, "states_at_fermi_level_per_eV_per_atom": 0.64, "unenhanced_sommerfeld_coefficient_mJ_per_K2_per_mol_of_atoms": 1.51, "density_g_per_cm3": 5.09, "volume_Å3_per_atom": 23.88, "magnetic_order": "none", "formation_energy_with_spin_orbit_eV_per_atom": -0.199, "band_gap_with_spin_orbit_eV": 0.0, "states_at_fermi_level_with_spin_orbit_per_eV_per_atom": 0.63, "dimensions_of_bonding": 3, "is_polar": false, "nearest_neighbours_Å": {"Ir–Cu": 2.44, "Ca–Ir": 2.91}, "neighbours": {"Ca1": "1 Ir at 2.94 Å and 5 Cu (2 at 3.06, 2 at 3.16 and 1 at 3.25 Å)", "Ca2": "2 Ir at 2.91 Å, 5 Cu (4 at 2.97 to 3.10 and 1 at 3.73 Å) and 3 Ca (1 at 3.60 and 2 at 3.75 Å)", "Ca3": "3 Ir (1 at 2.95 and 2 at 3.01 Å), 5 Cu (1 at 2.96, 2 at 3.10 and 2 at 3.13 Å) and 5 Ca (2 at 3.56, 1 at 3.60 and 2 at 3.75 Å)", "Ir": "3 Cu (1 at 2.44 and 2 at 2.48 Å) and 6 Ca at 2.91 to 3.01 Å", "Cu1": "1 Ir at 2.44 Å and 8 Ca (7 at 3.10 to 3.25 and 1 at 3.73 Å)", "Cu2": "2 Ir at 2.48 Å (116° apart) and 7 Ca at 2.96 to 3.13 Å"}, "lowest_mixture_of_other_formulas": [{"formula": "Ca2IrCu3", "space_group": "R-3m", "share_of_atoms": 0.5, "formation_energy_eV_per_atom": -0.268, "structure_is_from": "Alexandria"}, {"formula": "Ca3Ir", "space_group": "Pnma", "share_of_atoms": 0.333, "formation_energy_eV_per_atom": -0.327, "structure_is_from": "Alexandria"}, {"formula": "CaCu", "space_group": "P2_1/m", "share_of_atoms": 0.167, "formation_energy_eV_per_atom": -0.108, "structure_is_from": "the Materials Project"}], "energy_above_that_mixture_meV_per_atom": 52}, "structure": {"cell": {"a": 11.582, "b": 4.212, "c": 11.747}, "sites": [["Ca", "4c", 0.0559, 0.25, 0.1251], ["Ca", "4c", 0.2167, 0.25, 0.7927], ["Ca", "4c", 0.3866, 0.25, 0.0491], ["Ir", "4c", 0.1261, 0.25, 0.3659], ["Cu", "4c", 0.2985, 0.25, 0.4853], ["Cu", "4c", 0.4724, 0.25, 0.8116]], "relaxed_in": "r²SCAN", "before_relaxation": {"source": "a calculated one from the Alexandria database", "space_group": "Pnma", "cell": {"a": 11.625, "b": 4.289, "c": 11.649}, "sites": [["Ca", "4c", 0.0552, 0.25, 0.1258], ["Ca", "4c", 0.2175, 0.25, 0.7938], ["Ca", "4c", 0.3869, 0.25, 0.051], ["Ir", "4c", 0.1281, 0.25, 0.368], ["Cu", "4c", 0.3017, 0.25, 0.4904], ["Cu", "4c", 0.4727, 0.25, 0.811]]}}, "notes_on_the_results": {"notes": ["No lower state came from starting with parallel spins."]}, "run_times": {"relaxation_and_ground_state": ["The learned potential PET-MAD, first guess at the structure, which DFT may not use (24 atoms): 11 s on 4 vCPUs (Intel Xeon).", "Our DFT code, r²SCAN single point (24 atoms, 20 k-points, spin-polarised): 35 s on 4 vCPUs (AMD EPYC).", "Our DFT code, r²SCAN single point, 4 runs (24 atoms): from 8 s (81 k-points, light settings) to 18 s (144 k-points) on 16 vCPUs (AMD EPYC), summing to 51 s.", "Our DFT code, r²SCAN relaxation (24 atoms, 84 k-points, 4 steps): 49 s on 16 vCPUs (Intel Xeon).", "Our DFT code, r²SCAN single point with band energies (24 atoms, 90 k-points, bands at 94 k-points): 69 s on 16 vCPUs (Intel Xeon).", "Our DFT code, r²SCAN single point with density of states (24 atoms, 32 k-points, 256-point k-mesh for the density of states): 14 s on 16 vCPUs (AMD EPYC).", "Our DFT code, r²SCAN+SOC single point with density of states (24 atoms, 32 k-points, 256-point k-mesh for the density of states): 87 s on 16 vCPUs (AMD EPYC).", "Together these used 75 vCPU-minutes."]}}